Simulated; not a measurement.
{"formula": "Rb2CaUSe4", "space_group": "P2/m", "property": "electric field gradients and quadrupole couplings", "method": {"name": "r²SCAN+rVV10", "program": "dft", "known_error": "In our tests on 74 crystals, none a known magnet or with a U, 83 quadrupole couplings lay typically 10% from the measured ones, but small ones can be far off, and in four salts with nearly degenerate d orbitals Fe's Mössbauer splittings were mostly 1.6 to 3 times too large."}, "notes": ["The gradients are for atoms at rest. Vzz is the tensor's principal value of largest size. A coupling is the size of eQVzz/h, for the isotope's tabulated quadrupole moment Q (Stone, IAEA, INDC(NDS)-0833, 2021). A site's number counts its element's sites in the structure's order.", "Spin–orbit coupling is left out, which can move the gradients at and beside U. In our tests it moved some heavy elements' by next to nothing, and Bi's in Bi₂Se₃ by over half.", "The gradients are those of the magnetic state, whose order, uneven filling of the orbitals or slight distortion can give a site a gradient or an asymmetry that the structure's symmetry forbids. Where it makes a site's atoms differ, the largest is given. An NQR line leaves out the hyperfine field of that order, which would split it.", "The remaining notes are on the crystal's structure and ground state.", "A partly filled 5f shell has several states in r²SCAN, and a calculation can end in one that is up to 0.1 eV per atom above the lowest, with another gap and another ranking of the magnetic orders.", "The ground state's moments on uranium are the spins alone, without the orbital moments that spin–orbit coupling brings. The real moments on uranium, and their order, may be quite different, or they may vanish.", "r²SCAN puts the filled 5f levels of uranium too high and the empty ones too low, so the real gap may be much wider than r²SCAN's.", "The ground state's two gaps alone don't show whether spin–orbit coupling has inverted the bands.", "With spin–orbit coupling a gap in r²SCAN+rVV10 is usually too narrow, unless the bands are inverted, so it needn't be nearer the real one than the gap without.", "r²SCAN+rVV10 can choose the wrong magnetic order, or give one to a crystal that really has none."], "caution": "The crystal's structure or ground state is in some doubt; see the notes after the results.", "values": {"sites": {"Rb1": {"Vzz_1e21_V_per_m2": -4.59, "asymmetry": 0.06, "Vzz_axis": "at 45° to its shortest bond (to Se)", "isotope": "87Rb", "quadrupole_coupling_size_MHz": 14.8, "highest_NQR_line_MHz": 7.41}, "Rb2": {"Vzz_1e21_V_per_m2": -5.54, "asymmetry": 0.27, "Vzz_axis": "at 43° to its shortest bond (to Se)", "isotope": "87Rb", "quadrupole_coupling_size_MHz": 17.9, "highest_NQR_line_MHz": 9.05}, "Ca": {"Vzz_1e21_V_per_m2": 0.76, "asymmetry": 0.34, "isotope": "43Ca", "quadrupole_coupling_size_MHz": 0.75, "highest_NQR_line_MHz": 0.159}, "U": {"Vzz_1e21_V_per_m2": null}, "Se1": {"Vzz_1e21_V_per_m2": -1.31, "asymmetry": 0.69}, "Se2": {"Vzz_1e21_V_per_m2": -2.07, "asymmetry": 0.31}}}, "structure": {"cell": {"a": 7.348, "b": 4.317, "c": 8.228, "beta": 107.41}, "sites": [["Rb", "1a", 0, 0, 0], ["Rb", "1e", 0.5, 0.5, 0], ["Ca", "1f", 0, 0.5, 0.5], ["U", "1g", 0.5, 0, 0.5], ["Se", "2m", 0.2478, 0, 0.6972], ["Se", "2n", 0.2761, 0.5, 0.3017]], "relaxed_in": "r²SCAN+rVV10", "starting_structure": "a calculated one from the Alexandria database"}, "ground_state": {"method": "r²SCAN+rVV10", "program": "dft", "energy_above_hull_meV_per_atom": 0, "magnetic_order": "ferromagnetic", "kind_of_order_is_decided_in_this_method": false}, "notes_on_the_results": {"notes": ["In 10²¹ V/m², Vzz comes out as +9.91 (asymmetry 0.71) at U. That isn't given as a value, since the f shell may be partly filled, and this calculation can't be relied on for which of its orbitals are filled.", "The remaining notes are on the crystal's structure and ground state.", "The magnetic order is undecided, since the states that were compared may fill their orbitals differently."]}, "run_times": {"this_property": ["r²SCAN+rVV10 single point with electric field gradients (8 atoms, 168 k-points, spin-polarised): 2.5 min on 16 vCPUs (Intel Xeon)."]}}